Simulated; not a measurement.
{"formula": "UOs2", "space_group": "Fd-3m", "property": "electric field gradients and quadrupole couplings", "method": {"name": "r²SCAN", "program": "dft", "known_error": "These runs use the DFT code's usual PAW data, as the ground state did."}, "notes": ["The gradients are for atoms at rest. Vzz is the tensor's principal value of largest size. A coupling is the size of eQVzz/h, for the isotope's tabulated quadrupole moment Q (Stone, IAEA, INDC(NDS)-0833, 2021).", "Spin–orbit coupling is left out, which can move the gradients at and beside U and Os. In our tests it moved some heavy elements' by next to nothing, and Bi's in Bi₂Se₃ by over half.", "We haven't compared a gradient at Os with measurement, so the known error doesn't cover it.", "The gradients are those of the magnetic state, whose order, uneven filling of the orbitals or slight distortion can give a site a gradient or an asymmetry that the structure's symmetry forbids. Where it makes a site's atoms differ, the largest is given. An NQR line leaves out the hyperfine field of that order, which would split it.", "The remaining notes are on the crystal's structure and ground state.", "A real form can lie above another if it is made at high pressure or temperature. DFT can also misrank two forms, as r²SCAN puts rutile above anatase, and hcp Co above bcc.", "A partly filled 5f shell has several states in r²SCAN, and a calculation can end in one that is up to 0.1 eV per atom above the lowest, with another gap and another ranking of the magnetic orders. In our tests, r²SCAN's volumes for metals with moments on uranium ran from 4% too small to 7% too large.", "DFT can miss strong correlation in the 5f bands of uranium, so the real states at the Fermi level may be quite different.", "r²SCAN can give a metal moments that are too large, or that the real one lacks, and can choose the wrong order."], "caution": "The crystal's structure or ground state is in some doubt; see the notes after the results.", "values": {"sites": {"U": {"Vzz_1e21_V_per_m2": 0.0}, "Os": {"Vzz_1e21_V_per_m2": -24.3, "asymmetry": 0.0, "Vzz_axis": "along ⟨111⟩", "isotope": "189Os", "quadrupole_coupling_size_MHz": 506, "highest_NQR_line_MHz": 253}}}, "structure": {"origin_choice": 2, "cell": {"a": 7.522}, "sites": [["U", "8a", 0.125, 0.125, 0.125], ["Os", "16d", 0.5, 0.5, 0.5]], "relaxed_in": "r²SCAN", "starting_structure": "a measured one from the Crystallography Open Database"}, "ground_state": {"method": "r²SCAN", "program": "dft", "energy_above_hull_meV_per_atom": 42, "magnetic_order": "ferromagnetic"}, "notes_on_the_results": {"notes": ["Among the atoms of Os, Vzz lies along 4 different directions.", "By Löwdin's projections in the DFT code, Os's d orbitals hold 6.86 electrons, and dxy + dx²−y² − (dxz + dyz)/2 − dz² is +0.19, with z along the axis of Vzz. These counts move charge from anions to cations, so they compare only between sites with like neighbours, and to about 0.03 electron. A positive imbalance makes Vzz more positive, but uneven p orbitals, which aren't counted, often outweigh it.", "The remaining notes are on the crystal's structure and ground state.", "Another structure of this formula, one from the Materials Project in space group P6_3/mmc, lies 15 meV per atom below the crystal.", "The ground state's moments on uranium are the spins alone, without the orbital moments that spin–orbit coupling brings. The real moments on uranium, and their order, may be quite different, and in many such metals they vanish."]}, "run_times": {"this_property": ["r²SCAN single point with electric field gradients (6 atoms, 16×16×16 k-mesh, spin-polarised): 3.6 min on 4 vCPUs (Intel Xeon).", "r²SCAN single point with electric field gradients on a coarser k-mesh as a check (6 atoms, 12×12×12 k-mesh, spin-polarised): 1.8 min on 4 vCPUs (Intel Xeon).", "r²SCAN single point (6 atoms, 1,024 k-points, spin-polarised): 36 s on 4 vCPUs (AMD EPYC).", "Together these used 24 vCPU-minutes."]}}